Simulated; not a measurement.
{"formula": "Ag2AuZn5", "space_group": "I4/mmm", "property": "Bader charges", "method": {"name": "r²SCAN, with Bader's analysis of the density", "program": "our DFT code", "known_error": "In our tests on over 100 crystals, our DFT code's and VASP's mean charges of an element differed by 0.01 e in the median, and by about 0.3 e at most, in perchlorates, where our DFT code's match a calculation with all the electrons."}, "notes": ["Sites are numbered by element in the order of the structure's list, and are given only where an element's atoms differ by 0.05 e or more.", "A Bader charge is not an oxidation state: in a salt it's usually smaller, and in an alloy it also counts how the atoms share the space.", "Our own script averages the atoms' charges, and gives any maximum of the density on a bond between two like atoms of a non-metal or metalloid to those atoms.", "Electrons between the atoms, as in an electride, count as an atom's unless the density has a maximum there.", "The values leave out spin–orbit coupling."], "structure": {"cell": {"a": 4.088, "c": 14.54}, "sites": [["Ag", "4e", 0, 0, 0.2519], ["Au", "2a", 0, 0, 0], ["Zn", "2b", 0, 0, 0.5], ["Zn", "8g", 0, 0.5, 0.1215]], "relaxed_in": "r²SCAN", "starting_structure": "a calculated one from the Alexandria database"}, "values": {"mean_charges_e": {"Ag": -0.24, "Au": -0.94, "Zn": 0.28}, "charges_of_unlike_sites_e": {"Zn1": 0.21, "Zn2": 0.3}, "mean_basin_volumes_Å3": {"Ag": 17.5, "Au": 21.0, "Zn": 13.1}}, "ground_state": {"method": "r²SCAN", "program": "our DFT code", "energy_above_hull_meV_per_atom": 28, "magnetic_order": "none"}, "run_times": {"this_property": ["Our DFT code, r²SCAN single point with Bader charges (8 atoms, 800 k-points): 15 s on 4 vCPUs (AMD EPYC)."]}}